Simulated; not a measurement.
{"formula": "GaAs", "space_group": "P6_3mc", "property": "spontaneous polarisation and its reversal", "method": {"name": "r²SCAN, with a search for a non-polar structure from which the Berry phase could be followed, at 0 K", "program": "The DFT code, with our own scripts for that search"}, "notes": ["The reference was relaxed with its symmetry held, and is given with its own axes, origin and order of sites."], "caution": "Some of these results are doubtful; see the notes after them.", "structure": {"cell": {"a": 3.994, "c": 6.587}, "sites": [["Ga", "2b", "1/3", "2/3", 0], ["As", "2b", "1/3", "2/3", 0.3739]], "relaxed_in": "r²SCAN", "starting_structure": "a calculated one from the Open Quantum Materials Database"}, "values": {"spontaneous_polarisation_μC_per_cm2": null, "switching_barrier_upper_bound_meV_per_atom": null, "polar_well_depth_upper_bound_meV_per_atom": null, "ideal_switching_field_upper_bound_MV_per_cm": null, "reference_energy_above_the_crystal_meV_per_atom": 388, "reference_structure": {"space_group": "P6_3/mmc", "cell": {"a": 4.207, "c": 5.94}, "sites": [["Ga", "2c", "1/3", "2/3", 0.25], ["As", "2d", "1/3", "2/3", 0.75]]}}, "ground_state": {"method": "r²SCAN", "program": "dft", "energy_above_hull_meV_per_atom": 11, "magnetic_order": "none"}, "notes_on_the_results": {"notes": ["No polarisation or barrier is given. The reference is a non-polar structure halfway to the reversed crystal, but it has no gap, or one under 0.15 eV, in r²SCAN (whose gaps are usually too narrow). Routes that move the atoms far, as a large turn of a group does, or that shear the cell much, as sliding layers do, aren't tried.", "The reference lies so high that it says little of how firmly the crystal is polar, and no depth is given for the polar well.", "The remaining notes are on the crystal's structure and ground state.", "The crystal lies 11 meV per atom above another structure of this formula, a measured one (COD 9008845) in space group F-43m.", "At its size, the gap in r²SCAN is typically 20 to 40% too narrow, by our tests, and can be under half the real one."], "on_the_method": {"known_error": "In our tests on eight crystals a second program repeated the reference's energy within about 4 meV per atom, but those references all had sound paths to their crystals, and lay less than 200 meV per atom above them."}}, "run_times": {"this_property": ["r²SCAN relaxation, 2 runs (4 atoms): 8 s (567 k-points, 4 steps) and 23 s (320 k-points, 13 steps) on 4 vCPUs (AMD EPYC).", "r²SCAN relaxation (4 atoms, 2,816 k-points, 5 steps): 10 s on 16 vCPUs (AMD EPYC).", "Together these used 4.7 vCPU-minutes."]}}